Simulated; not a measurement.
{"formula": "La2NS", "space_group": "R-3m", "property": "orbital make-up of the electronic states", "method": {"name": "r²SCAN, with Löwdin's projections of the states", "program": "our DFT code", "known_error": "In our tests on 61 crystals, our DFT code and VASP agreed within 0.05 eV on a centre and 1 point on a share nine times in ten, but another choice of orbitals often changes a share by 10 to 60% of itself, and typically moves a centre by 0.1 eV, or by 0.3 for an early metal's d and 0.7 for a metal's p."}, "notes": ["Our DFT code projects the states on free atoms' orbitals, made orthogonal by Löwdin's method, and our own script averages over energy, so counts and shares are approximate.", "A shell's centre is the mean energy of the middle 80% of its filled states, over all its element's atoms, and its marks are the means around their 10% and 90% points. Its count includes its share of the bonds, so a formally empty shell has one too.", "What a shell has below the lowest energy that is counted, as in the 2s bands of N, O and F, is left out, so its count can be short.", "Energies are from the Fermi level, and states are counted down to −12 eV. A shell may have gaps between its marks, so its centre is a mean and needn't be a level. Weight in a distant band can pull a mark far out, and the centre too.", "Densities of states are of both spins, and are converged to about 5%, except beside narrow peaks and in dips. Those at the Fermi level are averaged over about 0.1 eV, so beside a steep edge they take in its tail.", "The rest of the states lies in shells that aren't named, such as most elements' outer s, or in no orbital, as between the atoms. Most metals' empty p shells aren't projected on, so their neighbours' counts and shares take in part of that weight.", "The d shell of La is wide enough to take in part of the neighbours' states, so its weight in the filled states and at the Fermi level can be too high.", "The f shell of La is empty in the free atom, so its count is mixed in from other states, and its weight in the filled states and at the Fermi level depends much on the projection."], "structure": {"cell": {"a": 3.89, "c": 20.011}, "sites": [["La", "6c", 0, 0, 0.2624], ["N", "3a", 0, 0, 0], ["S", "3b", 0, 0, 0.5]], "relaxed_in": "r²SCAN", "starting_structure": "a calculated one from the Alexandria database"}, "values": {"filled_shells": {"La 5d": {"electrons_per_atom": 1.6, "centre_eV": -2.84, "lower_mark_eV": -4.7, "upper_mark_eV": -0.3}, "La 4f": {"electrons_per_atom": 0.2, "centre_eV": -2.61, "lower_mark_eV": -4.3, "upper_mark_eV": -0.3}, "N 2p": {"electrons_per_atom": 4.0, "centre_eV": -2.72, "lower_mark_eV": -3.6, "upper_mark_eV": -2.4}, "S 3p": {"electrons_per_atom": 4.5, "centre_eV": -4.21, "lower_mark_eV": -4.9, "upper_mark_eV": -2.9}}, "states_at_the_fermi_level_per_eV_per_atom": 0.4, "mean_states_per_eV_per_atom_in_ranges_from_the_fermi_level": {"−1.5 to 0 eV": 0.17, "−0.3 to 0 eV": 0.36, "0 to 0.3 eV": 0.39, "0 to 1.5 eV": 0.48}, "shares_at_the_fermi_level_percent": {"La 5d": 78, "La 4f": 12, "S 3p": 4, "N 2p": 4, "the rest": 3}, "states_at_the_fermi_level_per_eV_per_atom_of_its_element": {"La 5d": 0.61, "La 4f": 0.095, "N 2p": 0.056, "S 3p": 0.062}}, "ground_state": {"method": "r²SCAN", "program": "our DFT code", "energy_above_hull_meV_per_atom": 5, "magnetic_order": "none"}, "notes_on_the_results": {"notes": ["Within 1.5 eV of the Fermi level the density of states, per eV and atom and averaged over about 0.1 eV, is highest (0.73) at +1.10 eV. Unaveraged, it is under 0.002, as in a gap or a very light band, from about −2.03 to −1.28 eV."]}, "run_times": {"this_property": ["Our DFT code, r²SCAN single point with density of states (4 atoms, 11×11×11 k-mesh, 20×20×20 k-mesh for the density of states): 14 s on 16 vCPUs (AMD EPYC)."]}}